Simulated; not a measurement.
{"formula": "Au2PtIn", "space_group": "P4/mmm", "property": "orbital make-up of the electronic states", "method": {"name": "r²SCAN, with Löwdin's projections of the states", "program": "our DFT code", "known_error": "In our tests on 61 crystals, our DFT code and VASP agreed within 0.05 eV on a centre and 1 point on a share nine times in ten, but another choice of orbitals often changes a share by 10 to 60% of itself, and typically moves a centre by 0.1 eV, or by 0.3 for an early metal's d and 0.7 for a metal's p."}, "notes": ["Our DFT code projects the states on free atoms' orbitals, made orthogonal by Löwdin's method, and our own script averages over energy, so counts and shares are approximate.", "A shell's centre is the mean energy of the middle 80% of its filled states, over all its element's atoms, and its marks are the means around their 10% and 90% points. Its count includes its share of the bonds, so a formally empty shell has one too.", "Energies are from the Fermi level, and states are counted down to −12 eV, or −17 for In 5s and In 5p. A shell may have gaps between its marks, so its centre is a mean and needn't be a level. Weight in a distant band can pull a mark far out, and the centre too.", "Densities of states are of both spins, and are converged to about 5%, except beside narrow peaks and in dips. Those at the Fermi level are averaged over about 0.1 eV, so beside a steep edge they take in its tail.", "The rest of the states lies in shells that aren't named, such as most elements' outer s, or in no orbital, as between the atoms. Most metals' empty p shells aren't projected on, so their neighbours' counts and shares take in part of that weight.", "These states are calculated without spin–orbit coupling, which would split Au 5d, In 5p and Pt 5d."], "values": {"filled_shells": {"Au 5d": {"electrons_per_atom": 9.7, "centre_eV": -5.0, "lower_mark_eV": -6.7, "upper_mark_eV": -2.7}, "Pt 5d": {"electrons_per_atom": 9.2, "centre_eV": -3.21, "lower_mark_eV": -5.9, "upper_mark_eV": -1.7}, "In 5s": {"electrons_per_atom": 1.3, "centre_eV": -6.64, "lower_mark_eV": -9.5, "upper_mark_eV": -1.6}, "In 5p": {"electrons_per_atom": 2.2, "centre_eV": -4.79, "lower_mark_eV": -8.0, "upper_mark_eV": -0.7}}, "states_at_the_fermi_level_per_eV_per_atom": 0.49, "mean_states_per_eV_per_atom_in_ranges_from_the_fermi_level": {"−1.5 to 0 eV": 0.27, "−0.3 to 0 eV": 0.42, "0 to 0.3 eV": 0.46, "0 to 1.5 eV": 0.33}, "shares_at_the_fermi_level_percent": {"In 5p": 31, "Pt 5d": 29, "Au 5d": 17, "In 5s": 4, "the rest": 19}, "states_at_the_fermi_level_per_eV_per_atom_of_its_element": {"Au 5d": 0.17, "Pt 5d": 0.58, "In 5s": 0.075, "In 5p": 0.6}}, "structure": {"cell": {"a": 4.088, "c": 4.188}, "sites": [["Au", "2e", 0, 0.5, 0.5], ["Pt", "1a", 0, 0, 0], ["In", "1c", 0.5, 0.5, 0]], "relaxed_in": "r²SCAN", "starting_structure": "a calculated one from the Alexandria database"}, "ground_state": {"method": "r²SCAN", "program": "our DFT code", "energy_above_hull_meV_per_atom": 86, "magnetic_order": "none"}, "notes_on_the_results": {"notes": ["Within 1.5 eV of the Fermi level the density of states, per eV and atom and averaged over about 0.1 eV, is highest (0.50) at +0.05 eV. Within 1.5 eV of the Fermi level it is lowest (0.15) at −0.60 eV."]}, "run_times": {"this_property": ["Our DFT code, r²SCAN single point with density of states (4 atoms, 9×9×9 k-mesh, 16×16×16 k-mesh for the density of states): 22 s on 4 vCPUs (Intel Xeon)."]}}